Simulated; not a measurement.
{"formula": "Zr12IrIn3", "space_group": "P4/mmm", "property": "plasma frequency and Fermi velocity", "method": {"name": "r²SCAN", "program": "The DFT code and BoltzTraP2 26.3.1", "known_error": "In our tests on 28 metals, its plasma frequencies missed the measured ones by 13% in the median and were mostly too high, most of all in the magnets Fe and FeSn, at 1.7 and 2.6 times the measured."}, "notes": ["BoltzTraP2 interpolated the bands from 2646 irreducible k-points. The sums over the Fermi surface are at 300 K, without spin–orbit coupling. The plasma frequency is Drude's, unscreened. All electrons are taken to have one mean free path λ, which isn't calculated. Correlations that make electrons heavier are left out."], "structure": {"cell": {"a": 4.515, "c": 17.067}, "sites": [["Zr", "1a", 0, 0, 0], ["Zr", "1b", 0, 0, 0.5], ["Zr", "2g", 0, 0, 0.2395], ["Zr", "4i", 0, 0.5, 0.109], ["Zr", "4i", 0, 0.5, 0.3716], ["Ir", "1c", 0.5, 0.5, 0], ["In", "1d", 0.5, 0.5, 0.5], ["In", "2h", 0.5, 0.5, 0.2414]], "relaxed_in": "r²SCAN", "starting_structure": "a calculated one from the Alexandria database"}, "values": {"plasma_frequency_eV": 2.5, "rms_fermi_velocity_1e5_m_per_s": 2.37, "resistivity_times_mean_free_path_1e-16_ohm_m2": 20.6, "lowest_plasma_frequency_eV": 2.1, "highest_plasma_frequency_eV": 2.67, "resistivity_times_mean_free_path_along_best_axis_1e-16_ohm_m2": 17.9, "resistivity_times_mean_free_path_along_worst_axis_1e-16_ohm_m2": 29.1}, "ground_state": {"method": "r²SCAN", "program": "dft", "energy_above_hull_meV_per_atom": 75, "magnetic_order": "none"}, "notes_on_the_results": {"notes": ["The plasma frequency is 2.67 eV in the ab plane and 2.10 along c, with a root mean square of 2.50. On their own k-mesh, these sums have 0.92 states per eV and atom at the Fermi level.", "The resistivity times λ is 17.9 × 10⁻¹⁶ Ω m² in the ab plane and 29.1 along c, with a harmonic mean of 20.6."]}, "run_times": {"this_property": ["r²SCAN single point with band energies, 13 runs (16 atoms, 144 k-points): from 7 s (bands at 33 k-points) to 2.1 min (bands at 1,024 k-points) on 16 vCPUs, summing to 13 min.", "BoltzTraP2, band interpolation and Boltzmann transport, 6 runs (16 atoms, 13 bands): from 3 s (33 irreducible k-points) to 52 s (2,646 irreducible k-points) on 4 vCPUs (Intel Xeon), summing to 76 s.", "Together these used 3.7 vCPU-hours."]}}